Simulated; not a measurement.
{"formula": "KCuPaS3", "space_group": "Cmcm", "property": "orbital make-up of the electronic states", "method": {"name": "r²SCAN, with Löwdin's projections of the states", "program": "our DFT code", "known_error": "In our tests on 61 crystals, our DFT code and VASP agreed within 0.05 eV on a centre and 1 point on a share nine times in ten, but another choice of orbitals often changes a share by 10 to 60% of itself, and typically moves a centre by 0.1 eV, or by 0.3 for an early metal's d and 0.7 for a metal's p."}, "notes": ["Our DFT code projects the states on free atoms' orbitals, made orthogonal by Löwdin's method, and our own script averages over energy, so counts and shares are approximate.", "A shell's centre is the mean energy of the middle 80% of its filled states, over all its element's atoms, and its marks are the means around their 10% and 90% points. Its count includes its share of the bonds, so a formally empty shell has one too.", "Energies are from the valence-band top, and states are counted down to −12 eV, or −17 for K 3p, Pa 6d and S 3p. A shell may have gaps between its marks, so its centre is a mean and needn't be a level. Weight in a distant band can pull a mark far out, and the centre too.", "In reality the 5f states of Pa are much changed by spin–orbit coupling and by correlation, which are left out, so their figures are only a rough guide.", "The shares of the highest filled and the lowest empty state are means over any states that are degenerate with them. Those within 0.3 eV can differ, since a flatter band nearby can outweigh that state.", "The rest of the states lies in shells that aren't named, such as most elements' outer s, or in no orbital, as between the atoms. Most metals' empty p shells aren't projected on, so their neighbours' counts and shares take in part of that weight.", "The d shell of Pa is wide enough to take in part of the neighbours' states, so its weight in the filled states can be too high.", "The remaining notes are on the crystal's structure and ground state.", "Few compounds of Pa have been made, so a missing competing phase is likelier than usual.", "A partly filled 5f shell has several states in r²SCAN, and a calculation can end in one that is up to 0.1 eV per atom above the lowest, with another gap and another ranking of the magnetic orders.", "r²SCAN puts the filled 5f levels of protactinium too high and the empty ones too low, so the real gap may be much wider than r²SCAN's.", "With spin–orbit coupling a gap in r²SCAN is usually too narrow, so it needn't be nearer the real one than the gap without.", "r²SCAN can choose the wrong magnetic order, or give one to a crystal that really has none."], "caution": "The crystal's structure or ground state is in some doubt; see the notes after the results.", "values": {"filled_shells": {"K 3p": {"electrons_per_atom": 6.0, "centre_eV": -14.93, "lower_mark_eV": -15.1, "upper_mark_eV": -14.7}, "Cu 3d": {"electrons_per_atom": 9.7, "centre_eV": -3.05, "lower_mark_eV": -4.6, "upper_mark_eV": -1.9}, "Pa 6d": {"electrons_per_atom": 2.5, "centre_eV": null, "lower_mark_eV": null, "upper_mark_eV": -2.6}, "Pa 5f": {"electrons_per_atom": 1.9, "centre_eV": -1.26, "lower_mark_eV": -4.1, "upper_mark_eV": 0.0}, "S 3p": {"electrons_per_atom": 4.7, "centre_eV": -3.99, "lower_mark_eV": -5.5, "upper_mark_eV": -2.1}}, "shares_within_0.3_eV_of_the_valence_band_top_percent": {"Pa 5f": 96, "Cu 3d": 2, "S 3p": 1, "the rest": 1}, "shares_within_0.3_eV_of_the_conduction_band_bottom_percent": {"Pa 5f": 74, "Pa 6d": 13, "S 3p": 5, "Cu 3d": 1, "the rest": 7}, "shares_of_the_highest_filled_state_percent": {"Pa 5f": 96, "Cu 3d": 2, "S 3p": 1}, "shares_of_the_lowest_empty_state_percent": {"Pa 5f": 71, "Pa 6d": 18, "S 3p": 4, "Cu 3d": 1, "the rest": 6}}, "structure": {"cell": {"a": 4.031, "b": 13.91, "c": 10.442}, "sites": [["K", "4c", 0, 0.2566, 0.25], ["Cu", "4c", 0, 0.5325, 0.25], ["Pa", "4a", 0, 0, 0], ["S", "4c", 0, 0.9378, 0.25], ["S", "8f", 0, 0.3754, 0.5665]], "relaxed_in": "r²SCAN", "starting_structure": "a calculated one from the Open Quantum Materials Database"}, "ground_state": {"method": "r²SCAN", "program": "our DFT code", "energy_above_hull_meV_per_atom": 0, "magnetic_order": "antiferromagnetic"}, "notes_on_the_results": {"notes": ["Part of Pa 6d lies far down, among the s bands, which pull its lower mark down to −13.7 eV, and can pull its centre too, which comes out at −5.78 eV, so neither is given as a value.", "The highest energy at which K 3p holds most of the states is −14.81 eV, and the next band begins 0.20 eV above that.", "The remaining notes are on the crystal's structure and ground state.", "The ground state's moments on protactinium are the spins alone, without the orbital moments that spin–orbit coupling brings. The real moments on protactinium, and their order, may be quite different, or they may vanish."]}, "run_times": {"this_property": ["Our DFT code, r²SCAN single point with density of states (24 atoms, 60 k-points, 336-point k-mesh for the density of states, spin-polarised): 7.4 min on 16 vCPUs (Intel Xeon)."]}}